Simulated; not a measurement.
{"molecule": "Ti(OiPr)2", "what": "The cross section and rate for the ionisation of diisopropoxotitanium by electrons, with its polarisability, in the gas", "formula": "C6H14O2Ti", "ligands": {"OiPr": "isopropoxo"}, "about": "Each species is calculated as one molecule in vacuum, in its lowest form found. Molecules are chosen to fill series, and some have never been made.", "series": ["The ions of M(OiPr)2, in the gas", "The ions of TiX2, in the gas", "The ions of Ti(OiPr)ₙ, in the gas"], "method": {"structure": "The lowest form found of the neutral, a triplet, from starts that the learned potential OrbMol-v2 proposed. It was relaxed in ωB97X-D3(BJ), in PySCF.", "cross_section": "The binary-encounter-Bethe (BEB) model of Kim and Rudd (Phys. Rev. A 50, 3954), a formula with no fitted constant, on the binding and kinetic energies of Hartree–Fock orbitals from PySCF 2.15.1. Those are in def2-TZVP. The level with the largest share (99%) of the orbital that ωB97X-D3(BJ)'s ion lacks is moved to ωB97M-V's vertical ionisation energy, as is any that lies above that, and the others keep Hartree–Fock's energies, which are often too deep. The rates depend strongly on those levels, so they're rougher than the peak. It's the total over all the ions that a collision gives, but leaves out excitation followed by autoionisation. Orbitals of like energies are listed together. Atoms beyond Ne have that basis uncontracted, and SBKJC core potentials, after Huo and Kim (Chem. Phys. Lett. 319, 576). Ionisation from those cores is left out.", "on_G₀W₀'s_levels": "The same sum, on ωB97X-D3(BJ)'s orbitals in that basis, with their binding energies from PySCF's G₀W₀ (density-fitted, by analytic continuation), and with no level moved. Each estimates a band of the photoelectron spectrum, without spin–orbit coupling, though beyond about 20 eV a real band often breaks up into satellites. Levels that DFT puts deeper than 40 eV only keep DFT's energies, and are marked so. A level's make-up is Löwdin's, in the free atoms' orbitals. Each spin has levels of its own, which only roughly stand for the ion's multiplets.", "dipole_and_polarisability": "ωB97M-V without its VV10 term, in PySCF, with all electrons in x2c-TZVPPall and diffuse functions. The polarisability is the electronic part alone, from the dipole in small static fields."}, "checks_against_measurements": ["On 1 measured peak cross section of a transition metal's compound, BEB on Hartree–Fock's levels is off by 0.30 Å² (2.0%), but that is too few to judge. BEB on G₀W₀'s levels is off by 9.7%.", "The rates, and the cross sections away from the peak, aren't checked.", "On 23 measured first photoelectron bands of transition metals' compounds (mostly closed shells), G₀W₀ is off by a mean of 0.25 eV (2.6%) and at most 0.7 eV, which passes the limit of 5% that was set beforehand. Their deeper levels aren't checked.", "On 16 measured polarisabilities (of hydrides, halides, three metallocenes and OsO4), ωB97M-V is off by a mean of 0.31 Å³ (3.6%), which passes the limit of 6% that was set beforehand, as do its trends. It had no case like this one, so this counts as unchecked."], "vertical_ionisation_energy_eV": {"ωB97M-V": 6.37, "PBE0-D3(BJ)": 6.38, "r²SCAN-D4": 6.38, "B2GP-PLYP-D3(BJ)": 6.33}, "Hartree–Fock_orbitals_[binding_eV,kinetic_eV,electrons]": [[7.4, 44.4, 1, "moved to the ionisation energy"], [11.0, 59.4, 1], [11.2, 49.1, 2], [11.4, 51.9, 2], [11.5, 48.0, 3], [11.8, 98.5, 1], [13.5, 34.3, 5], [13.7, 37.7, 3], [14.2, 41.9, 2], [14.4, 27.1, 4], [14.5, 35.7, 2], [15.9, 35.0, 4], [16.2, 36.3, 2], [16.6, 33.7, 2], [17.3, 32.8, 2], [17.7, 36.4, 2], [21.0, 40.8, 2], [21.4, 41.8, 2], [25.2, 35.1, 4], [27.7, 41.7, 4], [35.0, 69.6, 3], [35.5, 69.7, 1], [47.2, 65.9, 2], [48.4, 63.3, 1], [50.9, 65.1, 3], [77.9, 37.0, 1], [80.8, 37.1, 1], [305.5, 436.0, 12], [558.1, 794.4, 4]], "BEB_cross_section_Å²": {"8 eV": 0.251, "10 eV": 0.54, "12 eV": 0.971, "15 eV": 2.67, "20 eV": 7.31, "30 eV": 14.4, "50 eV": 20.7, "70 eV": 22.3, "100 eV": 22.1, "200 eV": 18.0, "500 eV": 10.8, "1000 eV": 6.58}, "its_peak": {"eV": 80, "Å²": 22.4}, "BEB_rate_coefficient_for_Maxwellian_electrons_m³_per_s": {"kT = 2 eV": {"value": 8.1e-16, "with_the_methods'_highest_and_lowest_ionisation_energies": [8.1e-16, 8.3e-16]}, "kT = 3 eV": {"value": 4.7e-15, "with_the_methods'_highest_and_lowest_ionisation_energies": [4.7e-15, 4.8e-15]}, "kT = 5 eV": {"value": 2.8e-14, "with_the_methods'_highest_and_lowest_ionisation_energies": [2.8e-14, 2.8e-14]}, "kT = 10 eV": {"value": 1.5e-13, "with_the_methods'_highest_and_lowest_ionisation_energies": [1.5e-13, 1.5e-13]}}, "on_G₀W₀'s_levels": {"G₀W₀_levels_[binding_eV,kinetic_eV,electrons,make-up]": [[6.5, 48.9, 1, "51% Ti 4s, 45% Ti 3d"], [7.7, 102.7, 1, "93% Ti 3d"], [9.9, 55.0, 4, "68% O 2p"], [10.4, 52.9, 4, "50% O 2p, 24% C 2p"], [12.7, 34.4, 6, "53% C 2p, 33% H 1s"], [12.8, 39.0, 2, "38% C 2p, 33% H 1s"], [13.1, 44.0, 2, "42% C 2p, 32% O 2p"], [13.6, 36.7, 2, "49% C 2p, 29% H 1s"], [13.7, 27.7, 4, "59% C 2p, 37% H 1s"], [14.6, 34.0, 4, "60% C 2p"], [15.2, 35.8, 3, "55% C 2p, 20% H 1s"], [15.4, 33.5, 1, "61% C 2p, 20% H 1s"], [15.9, 32.9, 2, "54% C 2p, 20% H 1s"], [16.2, 37.2, 2, "47% C 2p, 26% O 2p"], [18.9, 41.7, 2, "28% H 1s, 27% C 2p"], [19.2, 43.4, 2, "26% C 2s, 25% H 1s"], [22.3, 35.9, 4, "48% C 2s, 33% H 1s"], [24.1, 43.6, 4, "50% C 2s, 22% H 1s"], [29.7, 69.0, 4, "60% O 2s"], [42.1, 64.4, 3, "98% Ti 3p", "DFT's"], [43.7, 64.7, 3, "98% Ti 3p", "DFT's"], [67.3, 36.6, 1, "98% Ti 3s", "DFT's"], [68.8, 36.7, 1, "98% Ti 3s", "DFT's"], [279.6, 435.5, 12, "99% C 1s", "DFT's"], [522.1, 793.8, 4, "100% O 1s", "DFT's"]], "BEB_cross_section_Å²": {"8 eV": 0.23, "10 eV": 0.614, "12 eV": 1.6, "15 eV": 4.09, "20 eV": 9.68, "30 eV": 17.7, "50 eV": 24.3, "70 eV": 25.8, "100 eV": 25.3, "200 eV": 20.4, "500 eV": 12.1, "1000 eV": 7.39}, "its_peak": {"eV": 76, "Å²": 25.9}, "BEB_rate_coefficient_for_Maxwellian_electrons_m³_per_s": {"kT = 2 eV": 1.1e-15, "kT = 3 eV": 6.5e-15, "kT = 5 eV": 3.7e-14, "kT = 10 eV": 1.8e-13}, "agreement": "Its first level, at 6.46 eV, is 1% above ωB97M-V's vertical ionisation energy. Its peak is 15% above that on Hartree–Fock's levels, and its rate at kT = 3 eV is 37% above theirs."}, "in_ωB97M-V": {"dipole_moment_D": 0.21, "mean_polarisability_Å³": 20.4}, "atoms_in_ωB97X-D3(BJ)_Å": "Ti 0.000 0.000 0.000; C 2.000 2.852 1.897; C 0.519 2.492 1.965; C 0.097 2.048 3.363; O 0.231 1.479 1.035; H 2.615 1.980 2.174; H 2.274 3.157 0.875; H 2.240 3.680 2.584; H -0.074 3.385 1.686; H -0.972 1.786 3.377; H 0.270 2.847 4.102; H 0.675 1.160 3.669; C 1.453 -3.248 -1.792; C 0.137 -3.036 -1.050; C 0.027 -3.917 0.192; O 0.006 -1.684 -0.690; H 1.556 -4.292 -2.128; H 2.303 -3.008 -1.132; H 1.506 -2.592 -2.675; H -0.697 -3.285 -1.734; H 0.849 -3.691 0.891; H 0.079 -4.985 -0.073; H -0.927 -3.733 0.710", "run_times": ["ωB97X-D3(BJ) relaxations of a neutral species, with its vibrations, and its single points in four functionals and with spin–orbit coupling, and its ions at that structure, its Hartree–Fock orbitals and its dipole in small fields, in PySCF (23 atoms): 3,161 s on 8 vCPUs (AMD EPYC).", "ωB97X-D3(BJ) single points of a neutral and its cation, with the neutral's Hartree–Fock orbitals and G0W0 levels, in PySCF (23 atoms): 606 s on 8 vCPUs (AMD EPYC)."]}